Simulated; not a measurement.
{"formula": "La3Rh7Cu2", "space_group": "R-3m", "property": "plasma frequency and Fermi velocity", "method": {"name": "r²SCAN", "program": "The DFT code and BoltzTraP2 26.3.1", "known_error": "In our tests on 28 metals, its plasma frequencies missed the measured ones by 13% in the median and were mostly too high, most of all in the magnets Fe and FeSn, at 1.7 and 2.6 times the measured."}, "notes": ["BoltzTraP2 interpolated the bands from 132 irreducible k-points. The sums over the Fermi surface are at 300 K, without spin–orbit coupling. The plasma frequency is Drude's, unscreened. All electrons are taken to have one mean free path λ, which isn't calculated. Correlations that make electrons heavier are left out."], "values": {"plasma_frequency_eV": 2.84, "rms_fermi_velocity_1e5_m_per_s": 2.91, "resistivity_times_mean_free_path_1e-16_ohm_m2": 19.1, "lowest_plasma_frequency_eV": 1.79, "highest_plasma_frequency_eV": 3.24, "resistivity_times_mean_free_path_along_best_axis_1e-16_ohm_m2": 15.1, "resistivity_times_mean_free_path_along_worst_axis_1e-16_ohm_m2": 41.2}, "structure": {"cell": {"a": 5.356, "c": 25.53}, "sites": [["La", "3a", 0, 0, 0], ["La", "6c", 0, 0, 0.1392], ["Rh", "3b", 0, 0, 0.5], ["Rh", "18h", 0.1652, 0.8348, 0.2526], ["Cu", "6c", 0, 0, 0.3339]], "relaxed_in": "r²SCAN", "starting_structure": "a calculated one from the Alexandria database"}, "ground_state": {"method": "r²SCAN", "program": "dft", "energy_above_hull_meV_per_atom": 0, "magnetic_order": "none"}, "notes_on_the_results": {"notes": ["The plasma frequency is 3.24 eV in the ab plane and 1.79 along c, with a root mean square of 2.84. On their own k-mesh, these sums have 0.64 states per eV and atom at the Fermi level.", "The resistivity times λ is 15.1 × 10⁻¹⁶ Ω m² in the ab plane and 41.2 along c, with a harmonic mean of 19.1."]}, "run_times": {"this_property": ["r²SCAN single point with band energies (12 atoms, 242 k-points, bands at 48 k-points): 25 s on 4 vCPUs (AMD EPYC).", "r²SCAN single point with band energies, 2 runs (12 atoms, 242 k-points): 15 s (bands at 132 k-points) and 34 s (bands at 320 k-points) on 16 vCPUs (AMD EPYC).", "BoltzTraP2, band interpolation and Boltzmann transport, 2 runs (12 atoms): 3 s (9 bands, 48 irreducible k-points) and 4 s (10 bands, 132 irreducible k-points) on 4 vCPUs (AMD EPYC).", "Together these used 15 vCPU-minutes."]}}